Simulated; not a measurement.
{"formula": "Nd3CBr5", "space_group": "P-1", "property": "orbital make-up of the electronic states", "method": {"name": "r²SCAN+rVV10, with Löwdin's projections of the states", "program": "our DFT code", "known_error": "In our tests on 61 crystals, our DFT code and VASP agreed within 0.05 eV on a centre and 1 point on a share nine times in ten, but another choice of orbitals often changes a share by 10 to 60% of itself, and typically moves a centre by 0.1 eV, or by 0.3 for an early metal's d and 0.7 for a metal's p."}, "notes": ["Our DFT code projects the states on free atoms' orbitals, made orthogonal by Löwdin's method, and our own script averages over energy, so counts and shares are approximate.", "A shell's centre is the mean energy of the middle 80% of its filled states, over all its element's atoms, and its marks are the means around their 10% and 90% points. Its count includes its share of the bonds, so a formally empty shell has one too.", "Energies are from the valence-band top, and states are counted down to −17 eV. A shell may have gaps between its marks, so its centre is a mean and needn't be a level. Weight in a distant band can pull a mark far out, and the centre too.", "The shares of the highest filled and the lowest empty state are means over any states that are degenerate with them. Those within 0.3 eV can differ, since a flatter band nearby can outweigh that state.", "The rest of the states lies in shells that aren't named, such as most elements' outer s, or in no orbital, as between the atoms. Most metals' empty p shells aren't projected on, so their neighbours' counts and shares take in part of that weight.", "The d shell of Nd is wide enough to take in part of the neighbours' states, so its weight in the filled states can be too high.", "These states are calculated without spin–orbit coupling, which would split Br 4p.", "The remaining notes are on the crystal's structure and ground state.", "Nd is calculated as trivalent, with its 4f electrons held in the core, so their moment and levels are left out. Its PAW file is pslibrary's, regenerated with an added f projector that was set by agreement with VASP.", "Nd is really divalent in salts such as its diiodide, but is held trivalent here. So this crystal may really lie above a mixture that holds Nd²⁺."], "caution": "The crystal's structure or ground state is in some doubt; see the notes after the results.", "structure": {"cell": {"a": 7.519, "b": 8.983, "c": 9.057, "alpha": 108.2, "beta": 97.65, "gamma": 106.08}, "sites": [["Nd", "2i", 0.0248, 0.2143, 0.4158], ["Nd", "2i", 0.1115, 0.5415, 0.2642], ["Nd", "2i", 0.3996, 0.658, 0.7043], ["C", "2i", 0.0941, 0.5346, 0.5463], ["Br", "2i", 0.0951, 0.8742, 0.3181], ["Br", "2i", 0.1688, 0.2211, 0.1308], ["Br", "2i", 0.2634, 0.5865, 0.9705], ["Br", "2i", 0.3608, 0.9806, 0.785], ["Br", "2i", 0.4538, 0.3147, 0.5886]], "relaxed_in": "r²SCAN+rVV10", "starting_structure": "a guess, made by putting other elements into another crystal's structure, and relaxing or resizing it with learned potentials"}, "values": {"filled_shells": {"Nd 5d": {"electrons_per_atom": 1.9, "centre_eV": -3.81, "lower_mark_eV": null, "upper_mark_eV": -0.4}, "C 2p": {"electrons_per_atom": 3.1, "centre_eV": -4.23, "lower_mark_eV": null, "upper_mark_eV": -1.5}, "Br 4p": {"electrons_per_atom": 5.3, "centre_eV": -4.99, "lower_mark_eV": -6.1, "upper_mark_eV": -4.0}}, "shares_within_0.3_eV_of_the_valence_band_top_percent": {"Nd 5d": 93, "Br 4p": 4, "the rest": 3}, "shares_within_0.3_eV_of_the_conduction_band_bottom_percent": {"Nd 5d": 77, "Br 4p": 16, "C 2p": 1, "the rest": 7}, "shares_of_the_highest_filled_state_percent": {"Nd 5d": 94, "Br 4p": 3, "the rest": 3}, "shares_of_the_lowest_empty_state_percent": {"Nd 5d": 77, "Br 4p": 17, "the rest": 6}}, "ground_state": {"method": "r²SCAN+rVV10", "program": "our DFT code", "energy_above_hull_meV_per_atom": 0, "magnetic_order_without_4f_moments": "none"}, "notes_on_the_results": {"notes": ["Part of Nd 5d lies far down, among the s bands, which pull its lower mark down to −8.3 eV, so that isn't given as a value.", "Part of C 2p lies far down, among the s bands, which pull its lower mark down to −9.0 eV, so that isn't given as a value.", "The remaining notes are on the crystal's structure and ground state.", "Learned potentials relaxed some other structures of this formula and put them higher, and DFT didn't calculate them, so one may still be lower.", "At its size, the gap in r²SCAN+rVV10 is typically 20 to 40% too narrow, by our tests, and can be under half the real one."]}, "run_times": {"this_property": ["Our DFT code, r²SCAN+rVV10 single point with density of states (18 atoms, 4×4×4 k-mesh, 392-point k-mesh for the density of states): 3.3 min on 16 vCPUs (Intel Xeon)."]}}